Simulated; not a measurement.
{"formula": "BaNiPtGe2", "space_group": "I-4m2", "property": "relaxed structure and formation energy", "method": {"name": "r²SCAN", "program": "our DFT code", "known_error": "On alloys and other crystals with few anions or none in our tests, it missed measured formation enthalpies by 0.05 eV per atom and volumes by 1.5% on average. Its competing phases and elements may have used any of our builds. Put on one zero, their energies agreed within 0.13 meV per atom in nine of ten, but about one magnetic run in fifty ended in another state."}, "notes": ["A learned potential took the relaxation's first steps, and DFT finished it. No distortion of lower symmetry was looked for, except any that an order of spins or orbitals brings, so the crystal may be unstable against one.", "The values with spin–orbit coupling rest on a further run, with no atom moved. All the others leave it out. In our tests on six compounds, our DFT code and VASP differed by 0.01 eV per atom on average in the coupling's effect on the formation energy.", "The hull is built from a list of measured and predicted phases of these elements, in the same method. Most of those were relaxed by a learned potential and then loosely by DFT, which in a few left the potential's cell as it was.", "In our tests the cohesive energies of 22 transition metals missed by 0.4 eV per atom on average, and a compound carries its elements' errors in proportion.", "The states at the Fermi level are averaged over about 0.1 eV.", "The formation energy is relative to bcc Ba, ferromagnetic fcc Ni, fcc Pt and diamond Ge.", "Our list of phases has no other structure of this formula, so none was compared."], "values": {"formation_energy_eV_per_atom": -0.618, "energy_above_hull_meV_per_atom": 100, "cohesive_energy_eV_per_atom": 4.64, "band_gap_eV": 0.0, "states_at_fermi_level_per_eV_per_atom": 0.57, "unenhanced_sommerfeld_coefficient_mJ_per_K2_per_mol_of_atoms": 1.35, "density_g_per_cm3": 8.29, "volume_Å3_per_atom": 21.49, "magnetic_order": "none", "formation_energy_with_spin_orbit_eV_per_atom": -0.607, "band_gap_with_spin_orbit_eV": 0.0, "states_at_fermi_level_with_spin_orbit_per_eV_per_atom": 0.58, "dimensions_of_bonding": 3, "is_polar": false, "nearest_neighbours_Å": {"Ni–Ge": 2.43, "Pt–Ge": 2.43, "Ba–Ge": 3.51}, "neighbours": {"Ba": "8 Ge at 3.51 Å, 4 Ni at 3.62 Å and 4 Pt at 3.62 Å [2 more Ge at 4.06 Å]", "Ni": "4 Ge at 2.43 Å, 4 Pt at 3.04 Å and 4 Ba at 3.62 Å", "Pt": "4 Ge at 2.43 Å, 4 Ni at 3.04 Å and 4 Ba at 3.62 Å", "Ge": "2 Ni at 2.43 Å, 2 Pt at 2.43 Å, 4 Ba at 3.51 Å and 1 Ge at 3.53 Å [1 more Ba at 4.06 Å]"}, "lowest_mixture_of_other_formulas": [{"formula": "BaPtGe", "space_group": "P2_13", "share_of_atoms": 0.6, "formation_energy_eV_per_atom": -1.021, "structure_is_from": "the Materials Project"}, {"formula": "NiGe", "space_group": "Pnma", "share_of_atoms": 0.4, "formation_energy_eV_per_atom": -0.263, "structure_is_from": "the Materials Project"}], "energy_above_that_mixture_meV_per_atom": 100}, "structure": {"cell": {"a": 4.295, "c": 11.651}, "sites": [["Ba", "2a", 0, 0, 0], ["Ni", "2c", 0, 0.5, 0.25], ["Pt", "2d", 0, 0.5, 0.75], ["Ge", "4e", 0, 0, 0.3485]], "relaxed_in": "r²SCAN", "before_relaxation": {"source": "a calculated one from the Alexandria database", "space_group": "I-4m2", "cell": {"a": 4.339, "c": 11.604}, "sites": [["Ba", "2a", 0, 0, 0], ["Ni", "2c", 0, 0.5, 0.25], ["Pt", "2d", 0, 0.5, 0.75], ["Ge", "4e", 0, 0, 0.3514]]}}, "notes_on_the_results": {"notes": ["No lower state came from starting with parallel or opposed spins."]}, "run_times": {"relaxation_and_ground_state": ["The learned potential PET-OMat, first guess at the structure, which DFT may not use (5 atoms): 6 s on 4 vCPUs (AMD EPYC).", "Our DFT code, r²SCAN single point, 8 runs: from 11 s (5 atoms, 100 k-points, spin-polarised) to 59 s (10 atoms, 144 k-points, spin-polarised, light settings) on 4 vCPUs (Intel Xeon), summing to 3.3 min.", "Our DFT code, r²SCAN single point (10 atoms, 144 k-points, spin-polarised, light settings): 40 s on 16 vCPUs (Intel Xeon).", "Our DFT code, r²SCAN relaxation, 2 runs (5 atoms, 5 steps): 21 s (400 k-points) and 29 s (864 k-points) on 4 vCPUs (Intel Xeon).", "Our DFT code, r²SCAN single point with band energies (5 atoms, 400 k-points, bands at 184 k-points): 36 s on 4 vCPUs (Intel Xeon).", "Our DFT code, r²SCAN single point with density of states (5 atoms, 243 k-points, 1,944-point k-mesh for the density of states): 30 s on 4 vCPUs (Intel Xeon).", "Our DFT code, r²SCAN+SOC single point with density of states (5 atoms, 243 k-points, 1,944-point k-mesh for the density of states): 25 s on 16 vCPUs (Intel Xeon).", "Together these used 39 vCPU-minutes."]}}